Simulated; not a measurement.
{"formula": "AlF3", "space_group": "Cmcm", "property": "point defect", "of": {"defect": "interstitial Li"}, "method": {"name": "DD-RSH-CAM supercell at one k-point, with the atoms held where r²SCAN left them after a search in PBEsol, and corrected for its size", "program": "VASP 6.6.1, with our DFT code for the band gap and the permittivities, and pydefect 0.10.1 for the correction", "known_error": "This sort of defect wasn't checked systematically, but donors' levels deeper than 0.1 eV were 0.4 eV from measured ones on average, and anion vacancies' 0.2 eV."}, "notes": ["Charges from +1 to −1 were calculated, in a supercell of 72 atoms whose images lie 9.9 Å apart. There, at one mean-value k-point, away from Γ, VASP relaxed nine defect structures with PBEsol, and then, with r²SCAN, the best at each charge that the defect held. A relaxation stops, often at its first step in the second functional, once it is predicted to gain under 4 meV more in the first or 8 meV in the second, and that gain is counted. One that runs out of steps may have up to 50 meV left. The size correction (after Kumagai and Oba) uses a static permittivity of 4.1 to 4.3 by axis.", "Only its likeliest places were calculated, so a lower one may have been missed.", "The remaining notes are on the crystal's structure and ground state.", "A real form can lie above another if it is made at high pressure or temperature. DFT can also misrank two forms, as r²SCAN puts rutile above anatase, and hcp Co above bcc.", "The gap of a halide in r²SCAN is typically 25 to 35% too narrow, by our tests."], "caution": "Some of these results are doubtful; see the notes after them.", "values": {"stable_charges": null, "transition_levels": null}, "structure": {"cell": {"a": 6.927, "b": 11.936, "c": 7.083}, "sites": [["Al", "4a", 0, 0, 0], ["Al", "8d", 0.25, 0.25, 0], ["F", "4c", 0, 0.0274, 0.25], ["F", "8f", 0, 0.2861, 0.0355], ["F", "8g", 0.2223, 0.7269, 0.25], ["F", "16h", 0.1841, 0.1051, 0.5313]], "relaxed_in": "r²SCAN", "starting_structure": "a measured one from the Crystallography Open Database"}, "ground_state": {"method": "r²SCAN", "program": "our DFT code", "energy_above_hull_meV_per_atom": 8, "magnetic_order": "none"}, "notes_on_the_results": {"notes": ["VASP then ran DD-RSH-CAM on three of the defect's structures and on the perfect cell, with the atoms held. Those are the states that were stable in r²SCAN or might become so, and the hybrid hasn't tested any other charge. The valence-band top is the perfect cell's highest level, moved by r²SCAN's step from its k-point to the true top, and the gap of 15.6 eV is DD-RSH-CAM's by our DFT code. DD-RSH-CAM's share of exact exchange falls from 100% at short range to 56% at long range, which is the inverse of the crystal's electronic permittivity, and is half way between at 0.3 Å.", "Its levels in DD-RSH-CAM aren't settled, since at a charge of −1 a carrier has a wide orbital, which in so small a cell gains up to 1.0 eV too much by exchange with itself.", "Counting from the valence-band top, the study from r²SCAN's energies, in HSE06's gap of 10.3 eV, has (+1/0) at 9.36 eV. That puts (+1/0) 0.90 eV below HSE06's conduction-band bottom.", "These further numbers aren't settled. By DD-RSH-CAM's own states, at +1, 0 and −1, (+1/0) lies 2.28 eV below the conduction-band bottom, and (0/−1) lies 0.34 eV below the conduction-band bottom. The energy of so spread an electron depends on the cell. At its one k-point, the perfect crystal's lowest empty level lies 0.40 eV above the conduction-band bottom, and the electron gains up to 1.01 eV by exchange with itself.", "The remaining notes are on the crystal's structure and ground state.", "The crystal lies 8 meV per atom above another structure of this formula, a measured one (COD 1000467) in space group R-3c."]}, "run_times": {"this_property": ["Our DFT code, r²SCAN DFPT permittivity and Born charges with their ground state (24 atoms, 36 k-points, further k-points of its own for the field's response): 9 s on 16 vCPUs (AMD EPYC).", "Our DFT code, RPA@r²SCAN dielectric matrix at one q-point with its ground state (24 atoms, 4 k-points, 1,221 empty bands, 150 eV screening cutoff): 48 s on 16 vCPUs (AMD EPYC).", "Our DFT code, DD-RSH-CAM single point (24 atoms, 3×3×3 k-mesh): 32 s on 16 vCPUs (AMD EPYC).", "Our DFT code, DD-RSH-CAM's screened stand-in single point with band energies (24 atoms, 3×3×3 k-mesh, bands at 1 k-point): 69 s on 16 vCPUs (AMD EPYC).", "Our DFT code, r²SCAN single point (24 atoms, 36 k-points): 9 s on 4 vCPUs (AMD EPYC).", "Our DFT code, HSE06 single point with band energies (24 atoms, 3×3×3 k-mesh, bands at 1 k-point): 30 s on 16 vCPUs (AMD EPYC).", "Our DFT code, r²SCAN single point with band energies (24 atoms, 84 k-points, bands at 4 k-points): 16 s on 4 vCPUs (AMD EPYC).", "Our DFT code, r²SCAN DFPT Γ-point phonons, permittivity and Born charges with their ground state (24 atoms, 36 k-points, further k-points of its own for the field's response): 34 s on 16 vCPUs (AMD EPYC).", "pydefect, finite-size charge corrections, 11 runs: 2 to 3 s each on 4 vCPUs (AMD EPYC), summing to 26 s.", "Its runs, timed or not, include those on the perfect crystal, and the semilocal search for the defect's structures."]}}